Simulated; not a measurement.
{"material": "amorphous In₈₀Si₂₀ oxide", "family": "amorphous oxide semiconductors", "design": {"base": "In", "second": "Si", "second_percent": 20, "third": null, "third_percent": 0, "fourth": null, "fourth_percent": 0}, "nominal_atomic_percent": {"In": 30.77, "O": 61.54, "Si": 7.69}, "method": "The learned potential PET-MAD-S 1.6 cooled 6 melts of about 98 atoms (starting temperature 3200 to 3900 K) at 71 to 87 K/ps, with its pressure corrected to DFT's, to 45% of their starting temperature, and then to 300 K in a few ps. r²SCAN+rVV10 then relaxed each glass's atoms and volume at 0 K. Springs kept the hot anions from pairing. So fast a quench leaves more disorder than a real glass has, and the composition may really crystallise or unmix. VASP then calculated the cells in r²SCAN+rVV10 at one k-point, without spin. A cell counts as relaxed if no force is over 0.15 eV/Å. A learned potential proposes how the ions follow a strain or a field, and directions in which it slides are pinned. That can leave one cell's modulus a fifth too high. The moduli are Voigt's averages, an upper bound. Neighbours are counted within 1.32 times the cation's usual distance to its three nearest anions, and their means are over the cations. The mean bond length averages each kind of bond's median. The formation energy is from the elements' crystals and molecules, whose runs had their own cutoff and k-meshes, with no correction. The electrons' responses are plain r²SCAN's. ε∞ is from our DFT code, by perturbation theory on a 3×3×3 mesh, with the cells as VASP had relaxed them. The ions' part of κ is VASP's, with Born charges from a finite field at one k-point. The spectrum is VASP's, of independent electrons on a 3×3×3 mesh, with the empty bands raised by HSE06's shift. Tauc's line is fitted where α is 30,000 to 200,000 per cm, and no gap is given where it ends well below the cells' lowest transitions. The index is at 633 nm, from our DFT code's ε∞, with that spectrum's dispersion.", "check_against_measurements": {"summary": "Against measurements on dense films and bulk glasses of oxides and oxynitrides, this method's mean error, and its root-mean-square error in a change, were: density 1% low and 5% (45 cases); Young's modulus 18% low and 21% (29 cases); index 1% high and 3% (34 cases); dielectric constant κ 3% low and 37% (76 cases); Tauc gap 13% low and 23% (31 cases, and 1 with no value). Over amorphous materials of all sorts, they were 1% high and 2% for 50 bond lengths, and 1% high and 13% for 53 coordination numbers. No formation energy or thermal conductivity was compared. Those cases had ε∞ from VASP's finite field at one k-point, so the index and κ with our DFT code's ε∞ haven't been compared with measurements.", "properties": {"density": {"bar": "met", "least_change_taken_as_resolved": "12%"}, "Young's modulus": {"bar": "missed, with an error in a change of 21% (23% among films), against a bar of 11% and 64% for predicting no change", "least_change_taken_as_resolved": "26%"}, "refractive index": {"bar": "missed, with an error in a change of 4.1% among films, against a bar of 3.5% and 19% for predicting no change", "least_change_taken_as_resolved": "7%"}, "dielectric constant κ": {"bar": "missed, with an error in a change of 37% (45% among films), against a bar of 15% and 90% for predicting no change", "least_change_taken_as_resolved": "57%"}, "mean bond length": {"bar": "missed, with an error in a change of 2.7% among films, against a bar of 2% and 22% for predicting no change", "least_change_taken_as_resolved": "4%"}, "mean coordination number": {"bar": "missed, with an error in a change of 13% (15% among films), against a bar of 10% and 69% for predicting no change", "least_change_taken_as_resolved": "17%"}}}, "density_g_per_cm3": {"mean": 5.973, "standard_error": 0.047, "cells": 6}, "youngs_modulus_gpa": {"mean": 93.525, "standard_error": 3.373, "cells": 6}, "refractive_index": {"mean": 2.033, "standard_error": 0.009, "cells": 4}, "static_dielectric_constant": {"mean": 14.773, "standard_error": 1.307, "cells": 4}, "tauc_gap_ev": {"mean": 2.485, "standard_error": 0.059, "cells": 4}, "mean_coordination": {"mean": 5.28, "standard_error": 0.051, "cells": 6}, "mean_bond_length_angstrom": {"mean": 2.072, "standard_error": 0.004, "cells": 6}, "formation_energy_ev_per_atom": {"mean": -2.039, "standard_error": 0.007, "cells": 6}, "reuss_lower_bound_on_youngs_modulus_gpa": 83.106, "neighbours": {"In": {"O": {"number": 5.583, "median_distance_angstrom": 2.151}}, "O": {"In": {"number": 2.792, "median_distance_angstrom": 2.151}, "Si": {"number": 0.508, "median_distance_angstrom": 1.637}}, "Si": {"O": {"number": 4.067, "median_distance_angstrom": 1.637}}}, "spectrum": {"note": "Near and below the gap it includes the defect states that so fast a quench leaves.", "photon_energy_ev": [1.5, 2.0, 2.5, 3.0, 3.5, 4.0, 4.5, 5.0, 5.5], "epsilon_2": [0.0, 0.0, 0.016, 0.106, 0.387, 0.779, 1.124, 1.332, 1.484]}, "notes_on_the_results": {"remarks": ["HSE06's highest filled and lowest empty levels at Γ, which may be a defect's, lie 2.70, 2.38, 2.19, 2.50 eV apart in the cells. It puts the six levels on each side of the gap 1.10 eV further apart, on average, than r²SCAN does.", "Tauc's line is fitted to the cells' mean r²SCAN spectrum of independent electrons, raised by that much, where α is 30,000 to 200,000 cm⁻¹. α first reaches 10,000 cm⁻¹ at 3.10 eV and 100,000 cm⁻¹ at 4.40 eV.", "The cells' own indices are 2.014, 2.029, 2.056, 2.033, and those cells' mean density is 6.022 g/cm³."]}, "run_times": ["r²SCAN response to a field in our DFT code, 4 runs (96 to 99 atoms): 27 to 31 s each on one H100."]}